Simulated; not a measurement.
{"fragment": "SiIN(C(CH3)(NCH3))(CH3)", "formula": "SiC4H9N2I", "face": "NiSi₂(111)", "about": "Part of a network of reactions for the thermal atomic layer deposition of NiSi2 on itself. The slab was cut from the crystal at rev-vdW-DF2's lattice (a = 5.437 Å), and is 10.9 Å thick, with its lowest 50% of atoms held and Si outermost. In rev-vdW-DF2 it had the lowest surface energy of 18 endings of 9 low-index faces that aren't polar, each in its smallest cell, at chemical potentials midway between those of the film's equilibria with its two neighbouring solids. In rev-vdW-DF2's tests of this slab with Cl, CO and an adatom, a finer k-mesh than the energies' moved an energy of adsorption by up to 0.02 eV (2.5%), a wider cell (where the site was the same) by 0.009 eV (1.1%), and more held layers by 0.01 eV (1.2%), where the percentages are of those energies' mean size.", "method": "Plane-wave PAW DFT. rev-vdW-DF2 made the structures and vibrations, from starts that learned potentials proposed, and r²SCAN+rVV10, optB88-vdW and RPBE are single points on those structures. optB88-vdW is close kin to rev-vdW-DF2, so their agreement shows little, and RPBE has no dispersion, so it binds large fragments too weakly. A star marks what is adsorbed. Each fragment is alone in its cell on a clean face, where a film that grows is crowded and rough. Energies are electronic, with no zero-point energy unless they say so. The slab is Ni36Si72, with its lowest 54 atoms held, in a cell of 1.15 nm² by 30 Å, with a dipole correction. Its k-mesh is 2×2 shifted for structures and 3×3 shifted for energies, which are extrapolated from a Gaussian smearing of 0.2 eV. Each energy had a search for lower electronic states. rev-vdW-DF2's also tested for a magnet, and the other methods have spin only where it found one. Free molecules and solids were relaxed in rev-vdW-DF2 too, in cells and meshes of their own, and each method has one cutoff for them and the slab. Atoms count as bonded within 1.22 times the sum of their covalent radii plus 0.1 Å, and hollows of different stacking aren't told apart. Wavenumbers are with the slab held still, so by the reduced mass the stretch of a bond to one of its atoms is too low, by up to about half where that atom is much the lighter.", "search": "The learned potential PET-MAD relaxed 112 starts, which were made by docking it at random sites. It then tried 96 changes to the lowest. Another learned potential relaxed 144 more starts. DFT relaxed 2 of the proposed structures.", "known_errors": ["Against 9 binding energies of H, O and small molecules on Ru, Rh and Ir, derived from measurements, the mean absolute error was 0.33 eV (29% of the mean size) in rev-vdW-DF2, 0.49 (43%) in r²SCAN+rVV10, 0.33 (29%) in optB88-vdW and 0.29 (25%) in RPBE. In rev-vdW-DF2, all of them were too strong. RPBE's error is mostly that of NH₃ and two alkanes, which it binds too weakly or not at all. In rev-vdW-DF2, 7 differences between them of over 0.2 eV (0.61 on average) were 25% off, and 100% had the right sign. So rev-vdW-DF2 missed our pass mark (0.2 eV and 25%, with differences under 50% off and 85% right in sign). Trends between faces are barely tested. No measured case had a halogen, a precursor or a large ligand, or was on Mo or a compound.", "A random 75 early fragments were searched again, about three times as hard and from another seed. In rev-vdW-DF2 that found a state over 0.1 eV lower (3% of a mean formation energy) in 6 of them, by at most 0.8 eV. The larger ones among them had had about 50 to 65 starts on PET-MAD, where later ones have 112."], "first_starts_that_became_something_else_on_PET-MAD": {"SiN(C(CH3)(NCH3))(CH3)* + I*": 10, "[CH3][N]1[C]2([CH3])[N]([CH3])[Si]12[I]*": 8, "CH3CNCH3* + SiINCH3*": 8, "Me-amd* + SiI*": 2}, "formation_energy_eV": {"reaction": "4 CH4(g) + 2 NH3(g) + SiH4(g) + HI(g) → SiIN(C(CH3)(NCH3))(CH3)* + 9 H2(g)", "rev-vdW-DF2": 1.93, "r²SCAN+rVV10": 2.36, "optB88-vdW": 1.81, "RPBE": 4.5, "range": "2.69 eV, 102% of their mean size (0.55 eV without RPBE)", "signs": "agree"}, "in_rev-vdW-DF2": {"bonded": "N to 1 Si; Si to 1 Ni and 1 Si", "bonds_to_the_slab_Å": {"N5–Si(s)": [1.9], "Si16–Ni(s)": [2.24], "Si16–Si(s)": [2.28]}, "own_bonds_Å": {"C1–N5": 1.47, "N5–C6": 1.34, "C6–C7": 1.5, "C6–N11": 1.34, "N11–C12": 1.47, "N11–Si16": 1.82, "Si16–I17": 2.51}, "bader_charge_e": -0.24, "bader_charges_e": {"C1": 0.31, "N5": -1.38, "C6": 1.03, "C7": 0.01, "N11": -1.42, "C12": 0.32, "Si16": 1.07, "I17": -0.48}, "work_function_eV": {"clean": 4.74, "with_it": 3.54}, "d_band_centre_of_the_bonded_atoms_when_clean_eV": -2.67, "largest_move_of_a_slab_atom_Å": 0.2, "poses_and_their_eV_above_it_on_the_structures_mesh": [["N to 1 Si; Si to 1 Ni and 1 Si", 0.0], ["N to 1 Si; Si to 2 Si", 0.18]], "structure_Å": "C1 0.00 0.00 2.57; H2 1.03 -0.05 2.19; H3 0.04 -0.07 3.67; H4 -0.43 0.97 2.28; N5 -0.75 -1.13 2.01; C6 -1.79 -1.59 2.71; C7 -2.50 -0.74 3.72; H8 -3.58 -0.81 3.55; H9 -2.30 -1.08 4.75; H10 -2.21 0.31 3.62; N11 -2.24 -2.83 2.48; C12 -3.42 -3.34 3.19; H13 -3.56 -4.39 2.93; H14 -3.29 -3.27 4.28; H15 -4.33 -2.79 2.89; Si16 -1.25 -4.03 1.53; I17 -0.19 -5.36 3.37; Si(s) -0.56 -1.49 0.16; Ni(s) -0.54 -3.70 -0.57; Si(s) -2.64 -5.02 0.01"}, "run_times": ["a search for a fragment's poses with the learned potential PET-MAD (125 atoms): 1,452 s on 16 vCPUs (AMD EPYC).", "relaxations with a learned potential, and not DFT (125 atoms): 25 s on one shared H100.", "rev-vdW-DF2 relaxation of a slab, 3 runs (108 to 125 atoms): 33 to 513 s each on 16 vCPUs (AMD EPYC, Intel Xeon).", "rev-vdW-DF2 single point on a slab, with a search for lower electronic states, 3 runs (108 to 125 atoms): 26 to 435 s each on 16 vCPUs (AMD EPYC).", "r²SCAN+rVV10 single point on a slab, with a search for lower electronic states, 2 runs (108 to 125 atoms): 154 to 277 s each on 16 vCPUs (AMD EPYC, Intel Xeon).", "optB88-vdW single point on a slab, with a search for lower electronic states, 2 runs (108 to 125 atoms): 47 to 82 s each on 16 vCPUs (AMD EPYC).", "RPBE single point on a slab, with a search for lower electronic states, 2 runs (108 to 125 atoms): 34 to 181 s each on 16 vCPUs (AMD EPYC, Intel Xeon).", "rev-vdW-DF2 force constants of an adsorbate by finite differences in the DFT code, 3 runs (125 atoms): 899 to 3,017 s each on 16 vCPUs (Intel Xeon)."]}